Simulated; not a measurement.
{"formula": "Mn5(AsO4)3Cl", "space_group": "P6_3/m", "property": "electric field gradients and quadrupole couplings", "method": {"name": "r²SCAN+U (U = 1.7 eV on Mn)", "program": "dft", "known_error": "In our tests on 74 crystals, none a known magnet or with a U, 83 quadrupole couplings lay typically 10% from the measured ones, but small ones can be far off, and in four salts with nearly degenerate d orbitals Fe's Mössbauer splittings were mostly 1.6 to 3 times too large."}, "notes": ["The gradients are for atoms at rest. Vzz is the tensor's principal value of largest size. A coupling is the size of eQVzz/h, for the isotope's tabulated quadrupole moment Q (Stone, IAEA, INDC(NDS)-0833, 2021). A site's number counts its element's sites in the structure's order.", "The gradients are those of the magnetic state, whose order, uneven filling of the orbitals or slight distortion can give a site a gradient or an asymmetry that the structure's symmetry forbids. Where it makes a site's atoms differ, the largest is given. An NQR line leaves out the hyperfine field of that order, which would split it.", "The remaining notes are on the crystal's structure and ground state.", "In our tests on oxides of divalent Mn or Ni, the gap in r²SCAN with a U was mostly too narrow, by up to 1.8 eV.", "r²SCAN+U can choose the wrong magnetic order, or give one to a crystal that really has none."], "values": {"sites": {"Mn1": {"Vzz_1e21_V_per_m2": -2.97, "asymmetry": 0.0, "isotope": "55Mn", "quadrupole_coupling_size_MHz": 23.7, "highest_NQR_line_MHz": 7.11}, "Mn2": {"Vzz_1e21_V_per_m2": -3.7, "asymmetry": 0.65, "isotope": "55Mn", "quadrupole_coupling_size_MHz": 29.5, "highest_NQR_line_MHz": 8.27}, "As": {"Vzz_1e21_V_per_m2": -3.16, "asymmetry": 0.73, "isotope": "75As", "quadrupole_coupling_size_MHz": 23.8, "highest_NQR_line_MHz": 12.9}, "O1": {"Vzz_1e21_V_per_m2": 14.0, "asymmetry": 0.34, "isotope": "17O", "quadrupole_coupling_size_MHz": 8.65, "highest_NQR_line_MHz": 2.54}, "O2": {"Vzz_1e21_V_per_m2": 11.2, "asymmetry": 0.09, "isotope": "17O", "quadrupole_coupling_size_MHz": 6.91, "highest_NQR_line_MHz": 2.07}, "O3": {"Vzz_1e21_V_per_m2": 12.3, "asymmetry": 0.36, "isotope": "17O", "quadrupole_coupling_size_MHz": 7.64, "highest_NQR_line_MHz": 2.24}, "Cl": {"Vzz_1e21_V_per_m2": -12.7, "asymmetry": 0.0, "Vzz_axis": "along c", "isotope": "35Cl", "quadrupole_coupling_size_MHz": 25.1, "highest_NQR_line_MHz": 12.5}}}, "structure": {"cell": {"a": 9.906, "c": 6.234}, "sites": [["Mn", "4f", "1/3", "2/3", 0.0046], ["Mn", "6h", 0.2765, 0.0426, 0.25], ["As", "6h", 0.4074, 0.3843, 0.25], ["O", "6h", 0.1628, 0.6363, 0.25], ["O", "6h", 0.5389, 0.1453, 0.25], ["O", "12i", 0.0786, 0.3398, 0.538], ["Cl", "2a", 0, 0, 0.25]], "relaxed_in": "r²SCAN+U (U = 1.7 eV on Mn)", "starting_structure": "a measured one from the Crystallography Open Database"}, "ground_state": {"method": "r²SCAN+U", "program": "dft", "energy_above_hull_meV_per_atom": 3, "magnetic_order": "antiferromagnetic"}, "notes_on_the_results": {"notes": ["By Löwdin's projections, Cl's p orbital along the axis of Vzz holds 1.97 electrons, and the two across it 1.85 each on average. These counts move charge from anions to cations, so they compare only between sites with like neighbours, and to about 0.03 electron. In our tests an imbalance of under 0.2 electron followed the gradient poorly."]}, "run_times": {"this_property": ["r²SCAN+U single point with electric field gradients (42 atoms, 96 k-points, spin-polarised): 1.9 min on 16 vCPUs (AMD EPYC).", "r²SCAN+U single point (42 atoms, 96 k-points, spin-polarised): 1.9 min on 16 vCPUs (AMD EPYC).", "Together these used 61 vCPU-minutes."]}}